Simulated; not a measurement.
{"formula": "Ag2PdF4", "space_group": "I4/mmm", "property": "surface energy and band edges", "of": {"face": "(3 0 1)", "termination": "2 F (out of AgF2), with Ag (out of AgF2) at 0.86 Å and Pd at 1.33 Å beneath it as cut"}, "method": {"name": "r²SCAN on a slab, with HSE06 for the band edges that are marked so", "program": "dft", "known_error": "In our tests on ten faces, ionisation energies were on average 0.4 eV off in HSE06 and 0.8 in r²SCAN, and up to 1.1 and 1.7 too low (MgO), and seven faces' affinities 0.3 and 0.4 eV off on average, and up to 0.9 and 1.2; the surface energy is untested."}, "notes": ["The band edges are the crystal's own, and leave out the face's states in the gap.", "The cut isn't flat, but goes round some atoms.", "The cut breaks 21.3 Ag–F (2.58 Å) bonds per nm², for the two new faces together.", "The slab is bare and stoichiometric. A learned potential (PET-OMat) chose its cut and starting positions, from which r²SCAN relaxed it, with its middle held. A reconstruction may have been missed.", "The remaining notes are on the crystal's structure and ground state.", "r²SCAN puts Cu's and Ag's filled d levels too high, so such a compound's gap is typically 1 to 2 eV too narrow, and can close."], "caution": "Some of these results are doubtful; see the notes after them.", "structure": {"cell": {"a": 5.867, "c": 6.097}, "sites": [["Ag", "4d", 0, 0.5, 0.25], ["Pd", "2a", 0, 0, 0], ["F", "8h", 0.2377, 0.2377, 0]], "relaxed_in": "r²SCAN", "starting_structure": "a calculated one, made by putting other elements into a structure from the Materials Project or the Crystallography Open Database and relaxing it with the learned potential PET-OMat", "slab": {"atoms": 126, "thickness_A": 16.8, "surface_cell": {"a": 10.04, "b": 11.73, "gamma": 73.0}}}, "values": {"surface_energy_J_per_m2": 0.31, "ionisation_energy_eV": 6.96, "electron_affinity_eV": 5.02, "ionisation_energy_hse06_eV": 8.02, "electron_affinity_hse06_eV": 4.72, "gap_at_face_eV": 1.76, "filled_surface_states_above_valence_top_eV": 0.18, "tensile_surface_stress_averaged_over_directions_N_per_m": 0.3, "outer_atoms_move_out_from_slab_middle_A": {"F": {"least": -1.03, "greatest": -0.17}}}, "ground_state": {"method": "r²SCAN", "program": "dft", "energy_above_hull_meV_per_atom": 39, "magnetic_order": "none"}, "notes_on_the_results": {"notes": ["Relaxing doubles the face's cell.", "It moves F atoms by up to 2.2 Å, so the values are of a face that has rearranged, and may no longer end as it was cut.", "Another cut of this face gives 0.35 J/m².", "The remaining notes are on the crystal's structure and ground state.", "The crystal's relaxation moved far from the starting structure.", "The crystal's relaxation began in space group Cmce with 14 atoms in the primitive cell, and ended within 0.03 Å of the higher symmetry of space group I4/mmm.", "The crystal lies 39 meV per atom above another structure of this formula, one built by analogy with a form of Ag₂NiF₄, in space group P2_1/c."]}, "run_times": {"this_property": ["The learned potential PET-OMat, first guess at the structure, which DFT may not use (7 atoms): 13 s on 4 vCPUs (Intel Xeon).", "The learned potential PET-OMat, screening and relaxations of candidate slabs, 3 runs (at most 128 atoms): from 2.4 min (1 face) to 6.8 min (12 faces) on 16 vCPUs (AMD EPYC), summing to 12 min.", "r²SCAN relaxation in a fixed cell, 8 runs (cell with vacuum): from 25 s (42 atoms, 16 k-points, 2 steps) to 4.2 min (126 atoms, 4 k-points, 7 steps) on 16 vCPUs, summing to 11 min.", "r²SCAN single point, 6 runs: from 12 s (7 atoms, 96 k-points) to 49 s (28 atoms, 16 k-points, cell with vacuum) on 4 vCPUs (Intel Xeon), summing to 2.5 min.", "r²SCAN single point, 10 runs (cell with vacuum): from 20 s (49 atoms, 3 k-points) to 1.7 min (126 atoms, 4 k-points) on 16 vCPUs (Intel Xeon), summing to 7.7 min.", "r²SCAN single point with band energies, 4 runs (cell with vacuum): from 32 s (42 atoms, 16 k-points, bands at 24 k-points) to 7.9 min (126 atoms, 4 k-points, bands at 14 k-points) on 16 vCPUs (Intel Xeon), summing to 14 min.", "r²SCAN single point with band energies, 2 runs (7 atoms, bands at 1 k-point): 5 s (5×5×5 k-mesh) and 5 s (4×4×4 k-mesh) on 4 vCPUs (Intel Xeon).", "HSE06 single point with band energies (7 atoms, 5×5×5 k-mesh, bands at 4 k-points): 13 s on 16 vCPUs (AMD EPYC).", "HSE06 single point, 4 runs (cell with vacuum): from 51 s (28 atoms, 9 k-points) to 6.1 min (84 atoms, 4 k-points) on 16 vCPUs (Intel Xeon), summing to 13 min.", "Together these used 15 vCPU-hours.", "These runs were for 4 cuts of its faces together."]}}